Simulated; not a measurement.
{"formula": "V2O3", "space_group": "Iba2", "property": "Raman spectrum", "method": {"name": "harmonic modes at Γ, from force constants by displacements in r²SCAN+U", "program": "The DFT code, with our own scripts for the modes and their symmetries", "known_error": "In our tests on 11 magnets with a gap, ten of them with a U, half of 62 measured Raman lines were met within 1.2%, and nine in ten within 3.8%."}, "notes": ["Only a few kinds of bond are examined in naming a mode's motion, so it may also stretch others.", "Scattering by magnons is left out.", "The remaining notes are on the crystal's structure and ground state.", "The crystal's structure is within 0.1 Å of space group Ibca.", "In our tests on oxides, the gap in r²SCAN with a U missed measured ones by 0.5 eV on average, and was about as often too wide as too narrow.", "r²SCAN+U can choose the wrong magnetic order, or give one to a crystal that really has none.", "With a U, an order of the d orbitals can distort a crystal far more than it really does."], "caution": "The crystal's structure or ground state is in some doubt; see the notes after the results.", "values": {"lines_allowed_by_symmetry": 117, "strongest_line_cm-1": null, "strongest_line_percent_of_area": null, "strongest_line_efficiency_1e-9_per_cm_per_sr": null, "total_efficiency_1e-9_per_cm_per_sr": null, "lines": [{"frequency_cm-1": 151, "symmetry": "A1", "kinetic_energy_and_motion": "V 81%, O 19%"}, {"frequency_cm-1": 155, "symmetry": "B1", "kinetic_energy_and_motion": "V 76%, O 24%"}, {"frequency_cm-1": 157, "symmetry": "A2", "kinetic_energy_and_motion": "V 83%, O 17%"}, {"frequency_cm-1": 158, "symmetry": "B2", "kinetic_energy_and_motion": "V 78%, O 22%"}, {"frequency_cm-1": 164, "symmetry": "B2", "kinetic_energy_and_motion": "V 82%, O 18%"}, {"frequency_cm-1": 172, "symmetry": "B1", "kinetic_energy_and_motion": "V 83%, O 17%"}, {"frequency_cm-1": 178, "symmetry": "A2", "kinetic_energy_and_motion": "V 83%, O 17%"}, {"frequency_cm-1": 186, "symmetry": "B1", "kinetic_energy_and_motion": "V 83%, O 17%"}, {"frequency_cm-1": 189, "symmetry": "A2", "kinetic_energy_and_motion": "V 83%, O 17%"}, {"frequency_cm-1": 190, "symmetry": "B2", "kinetic_energy_and_motion": "V 83%, O 17%"}, {"frequency_cm-1": 192, "symmetry": "B1", "kinetic_energy_and_motion": "V 84%, O 16%"}, {"frequency_cm-1": 196, "symmetry": "A1", "kinetic_energy_and_motion": "V 82%, O 18%"}, {"frequency_cm-1": 197, "symmetry": "A2", "kinetic_energy_and_motion": "V 82%, O 18%"}, {"frequency_cm-1": 202, "symmetry": "A2", "kinetic_energy_and_motion": "V 80%, O 20%"}, {"frequency_cm-1": 206, "symmetry": "B2", "kinetic_energy_and_motion": "V 81%, O 19%"}, {"frequency_cm-1": 214, "symmetry": "A1", "kinetic_energy_and_motion": "V 78%, O 22%"}, {"frequency_cm-1": 236, "symmetry": "A2", "kinetic_energy_and_motion": "V 83%, O 17%"}, {"frequency_cm-1": 237, "symmetry": "B1", "kinetic_energy_and_motion": "V 85%"}, {"frequency_cm-1": 238, "symmetry": "A1", "kinetic_energy_and_motion": "V 82%, O 18%"}, {"frequency_cm-1": 240, "symmetry": "B2", "kinetic_energy_and_motion": "V 84%, O 16%"}, {"frequency_cm-1": 245, "symmetry": "B1", "kinetic_energy_and_motion": "V 85%, O 15%"}, {"frequency_cm-1": 245, "symmetry": "B2", "kinetic_energy_and_motion": "V 84%, O 16%"}, {"frequency_cm-1": 255, "symmetry": "B1", "kinetic_energy_and_motion": "V 80%, O 20%"}, {"frequency_cm-1": 256, "symmetry": "A1", "kinetic_energy_and_motion": "V 88%"}, {"frequency_cm-1": 256, "symmetry": "B2", "kinetic_energy_and_motion": "V 77%, O 23%"}, {"frequency_cm-1": 259, "symmetry": "A1", "kinetic_energy_and_motion": "V 72%, O 28%"}, {"frequency_cm-1": 262, "symmetry": "B2", "kinetic_energy_and_motion": "V 94%"}, {"frequency_cm-1": 265, "symmetry": "A1", "kinetic_energy_and_motion": "V 86%"}, {"frequency_cm-1": 269, "symmetry": "B1", "kinetic_energy_and_motion": "V 91%"}, {"frequency_cm-1": 273, "symmetry": "A1", "kinetic_energy_and_motion": "V 77%, O 23%"}, {"frequency_cm-1": 308, "symmetry": "B1", "kinetic_energy_and_motion": "V 75%, O 25%"}, {"frequency_cm-1": 308, "symmetry": "A2", "kinetic_energy_and_motion": "V 81%, O 19%"}, {"frequency_cm-1": 309, "symmetry": "B2", "kinetic_energy_and_motion": "V 66%, O 34%"}, {"frequency_cm-1": 317, "symmetry": "B2", "kinetic_energy_and_motion": "V 71%, O 29%"}, {"frequency_cm-1": 319, "symmetry": "A2", "kinetic_energy_and_motion": "V 73%, O 27%"}, {"frequency_cm-1": 322, "symmetry": "A2", "kinetic_energy_and_motion": "V 78%, O 22%"}, {"frequency_cm-1": 323, "symmetry": "B2", "kinetic_energy_and_motion": "V 59%, O 41%"}, {"frequency_cm-1": 325, "symmetry": "A2", "kinetic_energy_and_motion": "V 73%, O 27%"}, {"frequency_cm-1": 325, "symmetry": "B1", "kinetic_energy_and_motion": "V 74%, O 26%"}, {"frequency_cm-1": 328, "symmetry": "B1", "kinetic_energy_and_motion": "V 71%, O 29%"}, {"frequency_cm-1": 329, "symmetry": "A2", "kinetic_energy_and_motion": "V 76%, O 24%"}, {"frequency_cm-1": 332, "symmetry": "A1", "kinetic_energy_and_motion": "V 76%, O 24%"}, {"frequency_cm-1": 354, "symmetry": "B2", "kinetic_energy_and_motion": "O 60%, V 40%"}, {"frequency_cm-1": 360, "symmetry": "A2", "kinetic_energy_and_motion": "O 82%, V 18%"}, {"frequency_cm-1": 362, "symmetry": "B1", "kinetic_energy_and_motion": "O 74%, V 26%"}, {"frequency_cm-1": 367, "symmetry": "B1", "kinetic_energy_and_motion": "O 80%, V 20%"}, {"frequency_cm-1": 368, "symmetry": "B2", "kinetic_energy_and_motion": "O 72%, V 28%"}, {"frequency_cm-1": 372, "symmetry": "B2", "kinetic_energy_and_motion": "O 85%; stretches V–O"}, {"frequency_cm-1": 372, "symmetry": "B1", "kinetic_energy_and_motion": "O 93%"}, {"frequency_cm-1": 373, "symmetry": "A1", "kinetic_energy_and_motion": "O 93%"}, {"frequency_cm-1": 378, "symmetry": "A2", "kinetic_energy_and_motion": "O 87%; stretches V–O"}, {"frequency_cm-1": 385, "symmetry": "A1", "kinetic_energy_and_motion": "O 81%, V 19%"}, {"frequency_cm-1": 390, "symmetry": "A2", "kinetic_energy_and_motion": "O 84%, V 16%; stretches V–O"}, {"frequency_cm-1": 392, "symmetry": "A1", "kinetic_energy_and_motion": "O 80%, V 20%"}, {"frequency_cm-1": 394, "symmetry": "B2", "kinetic_energy_and_motion": "O 78%, V 22%; stretches V–O"}, {"frequency_cm-1": 395, "symmetry": "A1", "kinetic_energy_and_motion": "O 68%, V 32%; stretches V–O"}, {"frequency_cm-1": 400, "symmetry": "B2", "kinetic_energy_and_motion": "O 62%, V 38%; stretches V–O"}, {"frequency_cm-1": 404, "symmetry": "A1", "kinetic_energy_and_motion": "O 54%, V 46%"}, {"frequency_cm-1": 407, "symmetry": "A2", "kinetic_energy_and_motion": "O 79%, V 21%; stretches V–O"}, {"frequency_cm-1": 408, "symmetry": "B1", "kinetic_energy_and_motion": "O 81%, V 19%; stretches V–O"}, {"frequency_cm-1": 410, "symmetry": "B1", "kinetic_energy_and_motion": "O 57%, V 43%"}, {"frequency_cm-1": 416, "symmetry": "B1", "kinetic_energy_and_motion": "O 56%, V 44%; stretches V–O"}, {"frequency_cm-1": 418, "symmetry": "A1", "kinetic_energy_and_motion": "O 76%, V 24%; stretches V–O"}, {"frequency_cm-1": 419, "symmetry": "B2", "kinetic_energy_and_motion": "V 55%, O 45%"}, {"frequency_cm-1": 419, "symmetry": "B1", "kinetic_energy_and_motion": "O 58%, V 42%; stretches V–O"}, {"frequency_cm-1": 420, "symmetry": "B2", "kinetic_energy_and_motion": "O 78%, V 22%; stretches V–O"}, {"frequency_cm-1": 421, "symmetry": "A1", "kinetic_energy_and_motion": "O 87%"}, {"frequency_cm-1": 424, "symmetry": "B2", "kinetic_energy_and_motion": "O 67%, V 33%; stretches V–O"}, {"frequency_cm-1": 425, "symmetry": "B1", "kinetic_energy_and_motion": "O 81%, V 19%; stretches V–O"}, {"frequency_cm-1": 427, "symmetry": "A1", "kinetic_energy_and_motion": "O 65%, V 35%; stretches V–O"}, {"frequency_cm-1": 432, "symmetry": "A1", "kinetic_energy_and_motion": "O 71%, V 29%; stretches V–O"}, {"frequency_cm-1": 433, "symmetry": "B2", "kinetic_energy_and_motion": "O 81%, V 19%; stretches V–O"}, {"frequency_cm-1": 433, "symmetry": "B1", "kinetic_energy_and_motion": "O 70%, V 30%; stretches V–O"}, {"frequency_cm-1": 433, "symmetry": "A2", "kinetic_energy_and_motion": "O 89%"}, {"frequency_cm-1": 436, "symmetry": "B1", "kinetic_energy_and_motion": "O 74%, V 26%; stretches V–O"}, {"frequency_cm-1": 441, "symmetry": "A2", "kinetic_energy_and_motion": "O 86%; stretches V–O"}, {"frequency_cm-1": 442, "symmetry": "A1", "kinetic_energy_and_motion": "O 75%, V 25%; stretches V–O"}, {"frequency_cm-1": 446, "symmetry": "A2", "kinetic_energy_and_motion": "O 90%"}, {"frequency_cm-1": 449, "symmetry": "B2", "kinetic_energy_and_motion": "O 72%, V 28%; stretches V–O"}, {"frequency_cm-1": 465, "symmetry": "A2", "kinetic_energy_and_motion": "O 90%; stretches V–O"}, {"frequency_cm-1": 471, "symmetry": "A1", "kinetic_energy_and_motion": "O 83%, V 17%; stretches V–O"}, {"frequency_cm-1": 471, "symmetry": "A2", "kinetic_energy_and_motion": "O 81%, V 19%; stretches V–O"}, {"frequency_cm-1": 475, "symmetry": "B1", "kinetic_energy_and_motion": "O 89%; stretches V–O"}, {"frequency_cm-1": 476, "symmetry": "A2", "kinetic_energy_and_motion": "O 78%, V 22%; stretches V–O"}, {"frequency_cm-1": 478, "symmetry": "B2", "kinetic_energy_and_motion": "O 89%; stretches V–O"}, {"frequency_cm-1": 481, "symmetry": "A1", "kinetic_energy_and_motion": "O 92%; stretches V–O"}, {"frequency_cm-1": 488, "symmetry": "B1", "kinetic_energy_and_motion": "O 93%; stretches V–O"}, {"frequency_cm-1": 493, "symmetry": "B2", "kinetic_energy_and_motion": "O 93%; stretches V–O"}, {"frequency_cm-1": 503, "symmetry": "B2", "kinetic_energy_and_motion": "O 91%; stretches V–O"}, {"frequency_cm-1": 505, "symmetry": "A2", "kinetic_energy_and_motion": "O 89%; stretches V–O"}, {"frequency_cm-1": 505, "symmetry": "B1", "kinetic_energy_and_motion": "O 96%; stretches V–O"}, {"frequency_cm-1": 507, "symmetry": "A1", "kinetic_energy_and_motion": "O 95%; stretches V–O"}, {"frequency_cm-1": 513, "symmetry": "B2", "kinetic_energy_and_motion": "O 92%; stretches V–O"}, {"frequency_cm-1": 515, "symmetry": "B1", "kinetic_energy_and_motion": "O 92%; stretches V–O"}, {"frequency_cm-1": 516, "symmetry": "B2", "kinetic_energy_and_motion": "O 97%; stretches V–O"}, {"frequency_cm-1": 518, "symmetry": "A2", "kinetic_energy_and_motion": "O 83%, V 17%; stretches V–O"}, {"frequency_cm-1": 520, "symmetry": "B1", "kinetic_energy_and_motion": "O 94%; stretches V–O"}, {"frequency_cm-1": 522, "symmetry": "A1", "kinetic_energy_and_motion": "O 92%; stretches V–O"}, {"frequency_cm-1": 531, "symmetry": "A2", "kinetic_energy_and_motion": "O 96%; stretches V–O"}, {"frequency_cm-1": 554, "symmetry": "B2", "kinetic_energy_and_motion": "O 95%; stretches V–O"}, {"frequency_cm-1": 555, "symmetry": "B1", "kinetic_energy_and_motion": "O 96%; stretches V–O"}, {"frequency_cm-1": 568, "symmetry": "B1", "kinetic_energy_and_motion": "O 91%; stretches V–O"}, {"frequency_cm-1": 569, "symmetry": "A1", "kinetic_energy_and_motion": "O 94%; stretches V–O"}, {"frequency_cm-1": 576, "symmetry": "A2", "kinetic_energy_and_motion": "O 94%; stretches V–O"}, {"frequency_cm-1": 583, "symmetry": "A2", "kinetic_energy_and_motion": "O 92%; stretches V–O"}, {"frequency_cm-1": 583, "symmetry": "B2", "kinetic_energy_and_motion": "O 92%; stretches V–O"}, {"frequency_cm-1": 629, "symmetry": "B2", "kinetic_energy_and_motion": "O 89%; stretches V–O"}, {"frequency_cm-1": 630, "symmetry": "A1", "kinetic_energy_and_motion": "O 98%; stretches V–O"}, {"frequency_cm-1": 631, "symmetry": "A1", "kinetic_energy_and_motion": "O 98%; stretches V–O"}, {"frequency_cm-1": 632, "symmetry": "B1", "kinetic_energy_and_motion": "O 89%; stretches V–O"}, {"frequency_cm-1": 637, "symmetry": "A1", "kinetic_energy_and_motion": "O 91%; stretches V–O"}, {"frequency_cm-1": 652, "symmetry": "A1", "kinetic_energy_and_motion": "O 98%; stretches V–O"}, {"frequency_cm-1": 654, "symmetry": "A2", "kinetic_energy_and_motion": "O 92%; stretches V–O"}, {"frequency_cm-1": 662, "symmetry": "A2", "kinetic_energy_and_motion": "O 92%; stretches V–O"}, {"frequency_cm-1": 666, "symmetry": "B1", "kinetic_energy_and_motion": "O 92%; stretches V–O"}, {"frequency_cm-1": 667, "symmetry": "B2", "kinetic_energy_and_motion": "O 92%; stretches V–O"}, {"frequency_cm-1": 675, "symmetry": "A2", "kinetic_energy_and_motion": "O 90%; stretches V–O"}], "optical_modes_by_where_symmetry_allows_them": {"Raman": "29A2", "Raman and infrared": "28A1 + 30B1 + 30B2"}}, "structure": {"cell": {"a": 9.404, "b": 9.488, "c": 9.328}, "sites": [["V", "4a", 0, 0, 0], ["V", "4b", 0, 0.5, 0.0611], ["V", "8c", 0.0017, 0.2492, 0.2802], ["V", "8c", 0.2168, 0.2499, 0.0297], ["V", "8c", 0.2489, 0.4688, 0.7807], ["O", "8c", 0.0931, 0.3915, 0.9057], ["O", "8c", 0.0944, 0.1076, 0.154], ["O", "8c", 0.1318, 0.3501, 0.6345], ["O", "8c", 0.1328, 0.1482, 0.4271], ["O", "8c", 0.1401, 0.1211, 0.8761], ["O", "8c", 0.1408, 0.3791, 0.1835]], "relaxed_in": "r²SCAN+U (U = 1 eV on V)", "starting_structure": "a calculated one from the Materials Project"}, "ground_state": {"method": "r²SCAN+U", "program": "dft", "energy_above_hull_meV_per_atom": 0, "magnetic_order": "antiferromagnetic", "kind_of_order_is_decided_in_this_method": false}, "notes_on_the_results": {"notes": ["The lines' areas aren't calculated. The DFT code gives a magnet's only in a GGA, and in PBEsol without a U this one has no gap, or almost none.", "A separate calculation of its harmonic spectrum, by frozen waves, found no imaginary mode at its own wavevectors.", "The remaining notes are on the crystal's structure and ground state.", "The crystal's relaxation began in space group Ia-3 with 40 atoms in the primitive cell, and didn't keep that symmetry.", "The magnetic order is undecided, since the lowest states are too close to rank with confidence."]}, "run_times": {"this_property": ["r²SCAN+U finite-difference Γ-point phonons with their ground state (40 atoms, 4×4×4 k-mesh, spin-polarised): 2.6 h on 16 vCPUs (AMD EPYC).", "PBEsol single point (40 atoms, 3×3×3 k-mesh, spin-polarised): 16 s on 16 vCPUs (AMD EPYC).", "Together these used 41 vCPU-hours."]}}